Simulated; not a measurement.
{"formula": "Be2SeS", "space_group": "I-42d", "property": "electric field gradients and quadrupole couplings", "method": {"name": "r²SCAN", "program": "dft", "known_error": "In our tests on 74 crystals, 83 quadrupole couplings of various elements lay typically 10% from the measured ones, and within 25% four times in five, though small ones can be far off."}, "notes": ["The gradients are for atoms at rest. Vzz is the tensor's principal value of largest size. A coupling is the size of eQVzz/h, for the isotope's tabulated quadrupole moment Q (Stone, IAEA, INDC(NDS)-0833, 2021).", "The remaining notes are on the crystal's structure and ground state.", "The gap in r²SCAN is typically 20 to 30% too narrow, by our tests."], "values": {"sites": {"Be": {"Vzz_1e21_V_per_m2": -0.042, "asymmetry": 0.73, "isotope": "9Be", "quadrupole_coupling_size_MHz": 0.054, "highest_NQR_line_MHz": 0.029}, "Se": {"Vzz_1e21_V_per_m2": -1.2, "asymmetry": 0.0}, "S": {"Vzz_1e21_V_per_m2": 0.58, "asymmetry": 0.0, "Vzz_axis": "along c", "isotope": "33S", "quadrupole_coupling_size_MHz": 0.971, "highest_NQR_line_MHz": 0.486}}}, "structure": {"cell": {"a": 5.015, "c": 10.023}, "sites": [["Be", "8d", 0.268, 0.25, 0.125], ["Se", "4a", 0, 0, 0], ["S", "4b", 0, 0, 0.5]], "relaxed_in": "r²SCAN", "starting_structure": "a calculated one from the Alexandria database"}, "ground_state": {"method": "r²SCAN", "program": "dft", "energy_above_hull_meV_per_atom": 10, "magnetic_order": "none"}, "notes_on_the_results": {"notes": ["By Löwdin's projections, S's p orbital along the axis of Vzz holds 1.48 electrons, and the two across it 1.49 each on average. These counts move charge from anions to cations, so they compare only between sites with like neighbours, and to about 0.03 electron. So small an imbalance says little about the gradient."]}, "run_times": {"this_property": ["r²SCAN single point with electric field gradients (8 atoms, 288 k-points): 4 s on 4 vCPUs (AMD EPYC).", "r²SCAN single point (8 atoms, 288 k-points): 4 s on 4 vCPUs (AMD EPYC).", "Together these used 32 vCPU-seconds."]}}